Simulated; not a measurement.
{"formula": "Hf3Fe4Al", "space_group": "P4/mmm", "property": "altermagnetism and spin splitting", "method": {"name": "r²SCAN", "program": "dft", "known_error": "Its classing of a given order agreed with a second analysis for all 137 antiferromagnets in our tests, so it is as sure as the calculated order and structure."}, "notes": ["These values belong to the calculated collinear order, which may well not be the real one, and another order would have others.", "The values leave out spin–orbit coupling.", "The remaining notes are on the crystal's structure and ground state.", "r²SCAN puts the magnetic metals Cr, Fe and Co too low in energy beside many of their compounds, so one that has been made can seem unstable, most of all where that element is among its competing phases.", "r²SCAN can give a metal moments that are too large, or that the real one lacks, and can choose the wrong order."], "structure": {"cell": {"a": 3.167, "c": 11.936}, "sites": [["Hf", "1a", 0, 0, 0], ["Hf", "2g", 0, 0, 0.2592], ["Fe", "2h", 0.5, 0.5, 0.1312], ["Fe", "2h", 0.5, 0.5, 0.3994], ["Al", "1b", 0, 0, 0.5]], "relaxed_in": "r²SCAN", "starting_structure": "a calculated one from the Alexandria database"}, "values": {"is_altermagnet": false, "largest_spin_moment_within_a_sphere_μB": 2.02}, "ground_state": {"method": "r²SCAN", "program": "dft", "energy_above_hull_meV_per_atom": 168, "magnetic_order": "antiferromagnetic"}, "notes_on_the_results": {"notes": ["In the calculated order, spins are parallel out to 2.40 Å, and opposed in all of the Fe1–Fe1 pairs at 3.13 Å and in none at 3.17 Å. An element's sites are numbered as they come in the structure. The real crystal's pattern can be another.", "It isn't an altermagnet, since a translation takes one spin's atoms to the other's, which makes the two spins' bands the same at every k-point. None of the orders that were searched is one."]}}